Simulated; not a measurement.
{"formula": "Bi2MoO4(TeO3)2", "space_group": "C2/c", "property": "one free layer's structure and bands, and the energy to peel it off the crystal", "method": {"name": "r²SCAN+rVV10, with HSE06 for the gap that is marked so", "program": "dft", "known_error": "In our tests its exfoliation energies lay within the wide scatter of measurements for three crystals and 35% under the one measurement for a fourth, the gaps of 11 monolayers were on average a fifth narrower than tunnelling spectra give on a substrate (which itself narrows them), and the ionisation energies of three dichalcogenides were within 0.15 eV of the usual values on a substrate, so that with the narrow gaps their affinities came out 0.4 to 0.6 eV too large, while wide-gap BN's ionisation energy was 1.5 eV too small. Those tests were all without HSE06."}, "notes": ["X lies along the layer's a, and Y along its b.", "The layer's other figures leave out spin–orbit coupling.", "The layer was relaxed with about 14 Å of vacuum between its images, keeping its symmetry, and wasn't tested for distortions or unstable vibrations. Its cell is converged to about 0.3% by its stress, with any steps made between relaxations in fixed cells.", "The space group and the ground state are the bulk crystal's, as are the sizes of the errors in the later notes, though their warnings about the method hold for the layer too.", "The remaining notes are on the crystal's structure and ground state.", "Without spin–orbit coupling, a wide gap in r²SCAN+rVV10 of an oxide of Bi is typically within about 10% of the measured edge of absorption.", "With spin–orbit coupling a gap in r²SCAN+rVV10 is usually too narrow, so it needn't be nearer the real one than the gap without."], "caution": "Some of these results are doubtful; see the notes after them.", "structure": {"free_layer": {"layer_group_in_its_standard_setting": "p2/b11", "cell": {"a": 5.645, "b": 12.147, "gamma": 90.0}, "columns": ["element", "x", "y", "height_Å"], "atoms": [["Bi", 0.228, 0.0464, -1.141], ["Bi", 0.772, 0.5464, -1.141], ["Bi", 0.228, 0.4536, 1.141], ["Bi", 0.772, 0.9536, 1.141], ["Mo", 0.1936, 0.75, 0.0], ["Mo", 0.8064, 0.25, 0.0], ["Te", 0.2513, 0.3591, -2.398], ["Te", 0.7487, 0.8591, -2.398], ["Te", 0.2513, 0.1409, 2.398], ["Te", 0.7487, 0.6409, 2.398], ["O", 0.0069, 0.9524, -2.677], ["O", 0.9931, 0.4524, -2.677], ["O", 0.1088, 0.2425, -1.472], ["O", 0.8912, 0.7425, -1.472], ["O", 0.3822, 0.7424, -1.353], ["O", 0.6178, 0.2424, -1.353], ["O", 0.392, 0.4382, -0.982], ["O", 0.608, 0.9382, -0.982], ["O", 0.0934, 0.9013, -0.003], ["O", 0.9066, 0.4013, -0.003], ["O", 0.0934, 0.5987, 0.003], ["O", 0.9066, 0.0987, 0.003], ["O", 0.392, 0.0618, 0.982], ["O", 0.608, 0.5618, 0.982], ["O", 0.3822, 0.7576, 1.353], ["O", 0.6178, 0.2576, 1.353], ["O", 0.1088, 0.2575, 1.472], ["O", 0.8912, 0.7575, 1.472], ["O", 0.0069, 0.5476, 2.677], ["O", 0.9931, 0.0476, 2.677]], "relaxed_in": "r²SCAN+rVV10"}, "bulk_crystal": {"cell": {"a": 12.523, "b": 5.622, "c": 12.154, "beta": 90.75}, "sites": [["Bi", "8f", 0.0914, 0.2431, 0.0467], ["Mo", "4e", 0, 0.8131, 0.25], ["Te", "8f", 0.193, 0.2672, 0.358], ["O", "8f", 0.0023, 0.0926, 0.8994], ["O", "8f", 0.0758, 0.3933, 0.4379], ["O", "8f", 0.1093, 0.3796, 0.7405], ["O", "8f", 0.1173, 0.1135, 0.2436], ["O", "8f", 0.2185, -0.0018, 0.4495]], "relaxed_in": "r²SCAN+rVV10", "starting_structure": "a guess, made by putting other elements into another crystal's structure, and relaxing or resizing it with learned potentials"}}, "values": {"exfoliation_energy_meV_per_Å2": 51.5, "exfoliation_energy_meV_per_atom": 117, "layer_band_gap_eV": 3.02, "layer_gap_is_direct": true, "layer_valence_top_at": "X", "layer_conduction_bottom_at": "X", "layer_band_gap_hse06_eV": 3.83, "layer_band_gap_with_spin_orbit_eV": 2.87, "layer_ionisation_energy_eV": 6.14, "layer_electron_affinity_eV": 3.11, "layer_magnetic_order": "none", "layer_thickness_between_outermost_nuclei_Å": 5.35, "layer_strain_when_freed_percent": {"least": -0.1, "greatest": 0.4}, "layer_spacing_in_the_crystal_Å": 6.26, "shortest_contact_between_layers_Å": 2.78}, "ground_state": {"method": "r²SCAN+rVV10", "program": "dft", "energy_above_hull_meV_per_atom": 0, "magnetic_order": "none"}, "notes_on_the_results": {"notes": ["Where the edges lie is less sure than the gap, since other valleys may come close.", "In HSE06, by the DFT code, at the same positions and without spin–orbit coupling, the layer's gap is 3.83 eV, direct or nearly so. The crystal's gap in HSE06 is 3.41 eV.", "In the DFT code's r²SCAN+rVV10, the layer's gap is 2.87 eV with spin–orbit coupling and 3.02 eV without. The edges weren't searched for, so the gap with it may be narrower.", "The shortest contact between the crystal's layers is Bi–O, which may be partly a chemical bond, unlike those in the van der Waals crystals of our tests.", "The remaining notes are on the crystal's structure and ground state.", "The ground state's band edges weren't searched for again with spin–orbit coupling, so its gap with that may be too wide."]}, "run_times": {"this_property": ["r²SCAN+rVV10 single point, 15 runs (30 atoms): from 10 s (40 k-points) to 16 s (8 k-points, cell with vacuum) on 16 vCPUs, summing to 3.0 min.", "r²SCAN+rVV10 single point (30 atoms, 6 k-points, cell with vacuum): 30 s on 4 vCPUs (AMD EPYC).", "r²SCAN+rVV10 relaxation in a fixed cell, 4 runs (30 atoms, 8 k-points, cell with vacuum): from 17 s to 27 s (both of those: 8 steps) on 16 vCPUs (AMD EPYC), summing to 85 s.", "r²SCAN+rVV10 single point with band energies, 4 runs (30 atoms, 8 k-points, cell with vacuum): from 24 s (bands at 12 k-points) to 37 s (bands at 30 k-points) on 16 vCPUs, summing to 1.9 min.", "HSE06 single point with band energies (30 atoms, 4 k-points, bands at 2 k-points, cell with vacuum): 36 s on 32 vCPUs (AMD EPYC).", "HSE06 single point with band energies (30 atoms, 24 k-points, bands at 1 k-point): 34 s on 16 vCPUs (AMD EPYC).", "r²SCAN+rVV10+SOC single point with band energies (30 atoms, 6 k-points, bands at 13 k-points, cell with vacuum): 56 s on 16 vCPUs (AMD EPYC).", "Together these used 2.4 vCPU-hours."]}}